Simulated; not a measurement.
{"formula": "CaLaBr4", "space_group": "C2/c", "property": "electric field gradients and quadrupole couplings", "method": {"name": "r²SCAN+rVV10", "program": "dft", "known_error": "These runs use's own PAW data, which differ from the ground state's."}, "notes": ["The gradients are for atoms at rest. Vzz is the tensor's principal value of largest size. A coupling is the size of eQVzz/h, for the isotope's tabulated quadrupole moment Q (Stone, IAEA, INDC(NDS)-0833, 2021). A site's number counts its element's sites in the structure's order."], "caution": "Some of these results are doubtful; see the notes after them.", "values": {"sites": {"Ca": {"Vzz_1e21_V_per_m2": -1.06, "asymmetry": 0.15, "isotope": "43Ca", "quadrupole_coupling_size_MHz": 1.05, "highest_NQR_line_MHz": 0.224}, "La": {"Vzz_1e21_V_per_m2": -8.42, "asymmetry": 0.65, "isotope": "139La", "quadrupole_coupling_size_MHz": 41.9, "highest_NQR_line_MHz": 8.59}, "Br1": {"Vzz_1e21_V_per_m2": -3.79, "asymmetry": 0.66, "Vzz_axis": "at 82° to its shortest bond (to Ca)", "isotope": "79Br", "quadrupole_coupling_size_MHz": 28.3, "highest_NQR_line_MHz": 15.2}, "Br2": {"Vzz_1e21_V_per_m2": -7.88, "asymmetry": 1.0, "isotope": "79Br", "quadrupole_coupling_size_MHz": 58.8, "highest_NQR_line_MHz": 33.9}}}, "structure": {"cell": {"a": 9.447, "b": 13.463, "c": 7.033, "beta": 126.67}, "sites": [["Ca", "4e", 0, 0.1353, 0.25], ["La", "4e", 0, 0.5048, 0.25], ["Br", "8f", 0.1314, 0.3189, 0.5889], ["Br", "8f", 0.1846, 0.0627, 0.7453]], "relaxed_in": "r²SCAN+rVV10", "starting_structure": "a calculated one from the Alexandria database"}, "ground_state": {"method": "r²SCAN+rVV10", "program": "dft", "energy_above_hull_meV_per_atom": 23, "magnetic_order": "none"}, "notes_on_the_results": {"notes": ["By Löwdin's projections in the DFT code, Br1's p orbital along the axis of Vzz holds 1.83 electrons, and the two across it 1.80 each on average; Br2's p orbital along the axis of Vzz holds 1.86 electrons, and the two across it 1.77 each on average. These counts move charge from anions to cations, so they compare only between sites with like neighbours, and to about 0.03 electron. In our tests an imbalance of under 0.2 electron followed the gradient poorly.", "At Ca and La, a coarser mesh of k-points may change the gradient by up to a quarter, or by 0.04 × 10²¹ V/m² where it is small.", "Where the asymmetry is near 1, Vzz's sign and axis say little.", "The remaining notes are on the crystal's structure and ground state.", "The ground state's bands, in r²SCAN+rVV10, touch or overlap only slightly, and that functional can close a real gap."]}, "run_times": {"this_property": ["r²SCAN+rVV10 single point with electric field gradients (12 atoms, 540 k-points): 2.0 min on 4 vCPUs (Intel Xeon).", "r²SCAN+rVV10 single point with electric field gradients on a coarser k-mesh as a check (12 atoms, 252 k-points): 92 s on 4 vCPUs (Intel Xeon).", "r²SCAN+rVV10 single point (12 atoms, 252 k-points): 29 s on 16 vCPUs (Intel Xeon).", "Together these used 22 vCPU-minutes."]}}